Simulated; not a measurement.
{"formula": "Ni3PtSi2", "space_group": "P4mm", "property": "surface energy and work function", "of": {"face": "(1 0 0)", "terminations": ["Ni2Si, with NiPtSi at 1.74 Å beneath it as cut", "NiPtSi, with Ni2Si at 1.74 Å beneath it as cut"]}, "method": {"name": "r²SCAN on a slab", "program": "dft", "known_error": "In our r²SCAN tests, work functions were 0.2 eV too low on average and up to 0.7 (37 faces of 16 crystals), and five elements' mean surface energies within 21% of measurement; compounds' are untested."}, "notes": ["The slab has no spin, so any moment that Ni would take up at the face is left out.", "The surface stress is rough: in our test on one face of a metal, it went from 0.8 to 1.9 N/m with the mesh and the thickness.", "The cut breaks 19.3 Ni–Si (2.26 to 2.56 Å), 14.5 Ni–Ni (2.46 to 2.74 Å), 14.5 Ni–Pt (2.80 to 2.95 Å) and 9.7 Pt–Si (2.55 Å) bonds per nm², for the two new faces together.", "The slab's two sides differ, so its energy and stress are their means, and any pair of numbers is in the order of the terminations.", "The slab is bare and stoichiometric. A learned potential (PET-OMat) chose its cut and starting positions, from which r²SCAN relaxed it, with its middle held. A reconstruction may have been missed, and no other thickness was tried.", "The values leave out spin–orbit coupling."], "structure": {"cell": {"a": 3.483, "c": 5.94}, "sites": [["Ni", "1a", 0, 0, 0], ["Ni", "2c", 0.5, 0, 0.3572], ["Pt", "1b", 0.5, 0.5, 0.7273], ["Si", "1a", 0, 0, 0.6158], ["Si", "1b", 0.5, 0.5, 0.1147]], "relaxed_in": "r²SCAN", "starting_structure": "a calculated one from the Open Quantum Materials Database", "slab": {"atoms": 30, "thickness_A": 17.4, "surface_cell": {"a": 3.48, "b": 5.94, "gamma": 90.0}}}, "values": {"mean_surface_energy_J_per_m2": 1.95, "work_function_eV": [4.75, 4.97], "mean_tensile_surface_stress_averaged_over_directions_N_per_m": 1.1, "outer_atoms_move_out_from_slab_middle_A": [{"Ni": {"least": -0.46, "greatest": 0.01}, "Si": 0.0}, {"Ni": 0.01, "Pt": -0.23, "Si": -0.01}]}, "ground_state": {"method": "r²SCAN", "program": "dft", "energy_above_hull_meV_per_atom": 30, "magnetic_order": "none"}, "run_times": {"this_property": ["The learned potential PET-OMat, first guess at the structure, which DFT may not use (6 atoms): 10 s on 4 vCPUs (AMD EPYC).", "The learned potential PET-OMat, screening and relaxations of candidate slabs, 3 runs (at most 112 atoms): from 25 s (1 face) to 3.6 min (12 faces) on 16 vCPUs, summing to 5.3 min.", "r²SCAN relaxation in a fixed cell, 3 runs (cell with vacuum): from 20 s (18 atoms, 121 k-points, 4 steps) to 48 s (30 atoms, 77 k-points, 4 steps) on 16 vCPUs, summing to 1.7 min.", "r²SCAN single point, 3 runs (cell with vacuum): from 37 s (18 atoms, 256 k-points) to 1.9 min (30 atoms, 160 k-points) on 16 vCPUs (Intel Xeon), summing to 3.5 min.", "r²SCAN single point, 3 runs (6 atoms): from 57 s (2,816 k-points) to 3.5 min (3,509 k-points) on 4 vCPUs (Intel Xeon), summing to 5.7 min.", "Together these used 3.2 vCPU-hours.", "These runs were for 3 cuts of its faces together."]}}